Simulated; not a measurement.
{"formula": "CsLiAc2S4", "space_group": "Cmcm", "property": "effective masses", "method": {"name": "r²SCAN+rVV10 without spin–orbit coupling or phonons, as the bare bands' conductivity masses, averaged over each edge's carriers at 300 K", "program": "The DFT code and BoltzTraP2 26.3.1", "known_error": "In our tests against HSE06 with spin–orbit coupling, r²SCAN's mean masses were 8% off for the electrons of 12 semiconductors and 13% off for the holes of nine, which were mostly too light."}, "notes": ["A carrier's mass is the harmonic mean over directions.", "The distance to the next band is the least at one k-point, among the states within 0.1 eV of the edge.", "Coordinates of k are in the reciprocal axes of the conventional cell.", "The remaining notes are on the crystal's structure and ground state.", "The gap in r²SCAN+rVV10 is typically 20 to 30% too narrow, by our tests."], "values": {"electron_mass_mₑ": 0.65, "electron_masses_by_direction_mₑ": {"along a": 0.37, "along b": 0.78, "along c": 1.7}, "electron_density_of_states_mass_mₑ": 0.76, "effective_density_of_conduction_states_at_300_K_per_cm3": 1.7e+19, "conduction_bottom_at": "zone-boundary point k = (0, 1, 0)", "distance_to_the_next_conduction_band_eV": 0.0, "hole_mass_mₑ": 2.3, "hole_masses_by_direction_mₑ": {"along c": 1.1, "along a": 3.8, "along b": 7.7}, "hole_density_of_states_mass_mₑ": 4.1, "effective_density_of_valence_states_at_300_K_per_cm3": 2.1e+20, "valence_top_at": "near k = (0, 1, 0.39)", "distance_to_the_next_valence_band_eV": 0.0}, "structure": {"cell": {"a": 4.385, "b": 14.768, "c": 14.851}, "sites": [["Cs", "4c", 0, 0.1045, 0.25], ["Li", "4c", 0, 0.8295, 0.25], ["Ac", "8f", 0, 0.3664, 0.0588], ["S", "4a", 0, 0, 0], ["S", "4c", 0, 0.4136, 0.25], ["S", "8f", 0, 0.2577, 0.6098]], "relaxed_in": "r²SCAN+rVV10", "starting_structure": "a calculated one from the Alexandria database"}, "ground_state": {"method": "r²SCAN+rVV10", "program": "dft", "energy_above_hull_meV_per_atom": 9, "magnetic_order": "none"}, "run_times": {"this_property": ["r²SCAN+rVV10 single point with band energies, 6 runs (16 atoms, 24 k-points): from 27 s (bands at 40 k-points) to 2.0 min (bands at 320 k-points) on 16 vCPUs, summing to 7.3 min.", "r²SCAN+rVV10 single point with band energies (16 atoms, 24 k-points, bands at 1 k-point): 66 s on 4 vCPUs (Intel Xeon).", "BoltzTraP2, band interpolation and Boltzmann transport (16 atoms, 8 bands, 674 irreducible k-points): 21 s on 4 vCPUs (AMD EPYC).", "Together these used 2.1 vCPU-hours."]}}